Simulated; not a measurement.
{"formula": "Na3NbO4", "space_group": "P2/c", "property": "Bader charges", "method": {"name": "r²SCAN, with Bader's analysis of the density", "program": "our DFT code", "known_error": "In our tests on over 100 crystals, our DFT code's and VASP's mean charges of an element differed by 0.01 e in the median, and by about 0.3 e at most, in perchlorates, where our DFT code's match a calculation with all the electrons."}, "notes": ["A Bader charge is not an oxidation state: in a salt it's usually smaller, and in an alloy it also counts how the atoms share the space.", "Our own script averages the atoms' charges, and gives any maximum of the density on a bond between two like atoms of a non-metal or metalloid to those atoms.", "The remaining notes are on the crystal's structure and ground state.", "In a wide-gap oxide of Ti, V, Nb, Ta, Mo or W, the gap in r²SCAN is typically 0 to 15% below the measured edge of absorption, by our tests."], "caution": "The crystal's structure or ground state is in some doubt; see the notes after the results.", "values": {"mean_charges_e": {"Na": 0.87, "Nb": 2.79, "O": -1.35}, "mean_basin_volumes_Å3": {"Na": 7.9, "Nb": 9.3, "O": 15.8}}, "structure": {"cell": {"a": 5.739, "b": 6.539, "c": 5.437, "beta": 109.39}, "sites": [["Na", "2e", 0, 0.1179, 0.25], ["Na", "2e", 0, 0.6218, 0.25], ["Na", "2f", 0.5, 0.8769, 0.25], ["Nb", "2f", 0.5, 0.357, 0.25], ["O", "4g", 0.2763, 0.164, 0.0405], ["O", "4g", 0.3008, 0.3989, 0.4891]], "relaxed_in": "r²SCAN", "starting_structure": "a calculated one from the Open Quantum Materials Database"}, "ground_state": {"method": "r²SCAN", "program": "our DFT code", "energy_above_hull_meV_per_atom": 8, "magnetic_order": "none"}, "notes_on_the_results": {"notes": ["The remaining notes are on the crystal's structure and ground state.", "The crystal lies 8 meV per atom above another structure of this formula, a measured one (COD 1572650) in space group C2/m."]}, "run_times": {"this_property": ["Our DFT code, r²SCAN single point with Bader charges (16 atoms, 192 k-points): 7 s on 16 vCPUs (Intel Xeon)."]}}